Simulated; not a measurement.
{"formula": "EuH2", "space_group": "Pnma", "property": "electric field gradients and quadrupole couplings", "method": {"name": "r²SCAN", "program": "dft", "known_error": "In our tests on 74 crystals, none a known magnet or with a U, 83 quadrupole couplings lay typically 10% from the measured ones, but small ones can be far off, and in four salts with nearly degenerate d orbitals Fe's Mössbauer splittings were mostly 1.6 to 3 times too large."}, "notes": ["The gradients are for atoms at rest. Vzz is the tensor's principal value of largest size. A coupling is the size of eQVzz/h, for the isotope's tabulated quadrupole moment Q (Stone, IAEA, INDC(NDS)-0833, 2021). A site's number counts its element's sites in the structure's order.", "Spin–orbit coupling is left out, which can move the gradients at and beside Eu. In our tests it moved some heavy elements' by next to nothing, and Bi's in Bi₂Se₃ by over half.", "We haven't compared a gradient at Eu with measurement, so the known error doesn't cover it.", "The gradients are those of the magnetic state, whose order, uneven filling of the orbitals or slight distortion can give a site a gradient or an asymmetry that the structure's symmetry forbids. Where it makes a site's atoms differ, the largest is given. An NQR line leaves out the hyperfine field of that order, which would split it.", "Our tests had no ²H.", "The remaining notes are on the crystal's structure and ground state.", "r²SCAN can make the volume of a compound of divalent Eu 5% too small.", "r²SCAN puts europium's filled 4f states too high, so the real gap may be much wider than r²SCAN's.", "r²SCAN can choose the wrong magnetic order, or give one to a crystal that really has none."], "caution": "Some of these results are doubtful; see the notes after them.", "values": {"sites": {"Eu": {"Vzz_1e21_V_per_m2": -6.69, "asymmetry": 0.94, "Vzz_axis": "towards a neighbouring H", "isotope": "151Eu", "quadrupole_coupling_size_MHz": 146, "highest_NQR_line_MHz": 39.0}, "H1": {"Vzz_1e21_V_per_m2": 0.101, "asymmetry": 0.69, "isotope": "2H", "quadrupole_coupling_size_MHz": 0.007, "highest_NQR_line_MHz": 0.0065}, "H2": {"Vzz_1e21_V_per_m2": -0.046, "asymmetry": 0.05, "isotope": "2H", "quadrupole_coupling_size_MHz": 0.0032, "highest_NQR_line_MHz": 0.0024}}}, "structure": {"cell": {"a": 6.109, "b": 3.709, "c": 7.076}, "sites": [["Eu", "4c", 0.2418, 0.25, 0.115], ["H", "4c", 0.3568, 0.25, 0.4309], ["H", "4c", 0.4687, 0.25, 0.82]], "relaxed_in": "r²SCAN", "starting_structure": "a measured one, of the deuterated compound, from the Crystallography Open Database"}, "ground_state": {"method": "r²SCAN", "program": "dft", "energy_above_hull_meV_per_atom": 0, "magnetic_order": "ferromagnetic"}, "notes_on_the_results": {"notes": ["Where the asymmetry is near 1, Vzz's sign and axis say little.", "The remaining notes are on the crystal's structure and ground state.", "Its volume ends 6% smaller than in the measured structure from which it began, which is beyond the usual error.", "Learned potentials relaxed some other structures of this formula and put them higher, and DFT didn't calculate them, so one may still be lower."]}, "run_times": {"this_property": ["r²SCAN single point with electric field gradients (12 atoms, 240 k-points, spin-polarised): 51 s on 4 vCPUs (AMD EPYC)."]}}